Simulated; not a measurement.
{"formula": "SrCaMnTiO6", "space_group": "P2_1", "property": "refractive index and optical absorption", "method": {"name": "r²SCAN+U by independent particles, moved to HSE06's gap, without excitons, local fields, phonons or spin–orbit coupling", "program": "dft", "known_error": "We have no test on magnets, and in our tests on 54 other crystals with direct gaps over 1.2 eV, it missed the refractive index measured below the gap by 3% on average."}, "notes": ["In a magnet one shift for all transitions is crude, and those within an ion's own shell, which colour many such crystals, are missing.", "The onsets share the error of HSE06's gap. In our tests on 44 magnetic insulators of 3d metals, HSE06 missed the measured gap, mostly an edge of absorption, by 0.7 eV on average, and was usually too wide.", "The remaining notes are on the crystal's structure and ground state.", "In our tests on oxides, the gap in r²SCAN with a U missed measured ones by 0.5 eV on average, and was about as often too wide as too narrow.", "r²SCAN+U can choose the wrong magnetic order, or give one to a crystal that really has none."], "structure": {"cell": {"a": 5.402, "b": 5.393, "c": 7.624, "beta": 90.04}, "sites": [["Sr", "2a", 0.2471, 0, 0.0005], ["Ca", "2a", 0.2523, 0.9666, 0.4998], ["Mn", "2a", 0.2484, 0.4877, 0.2539], ["Ti", "2a", 0.2484, 0.4871, 0.745], ["O", "2a", 0.0177, 0.7631, 0.7679], ["O", "2a", 0.0239, 0.7562, 0.2323], ["O", "2a", 0.1925, 0.4976, 0.4963], ["O", "2a", 0.2898, 0.4872, 0.0034], ["O", "2a", 0.474, 0.2203, 0.2827], ["O", "2a", 0.4827, 0.2139, 0.7172]], "relaxed_in": "r²SCAN+U (U = 1.7 eV on Mn and 1.4 eV on Ti)", "starting_structure": "a calculated one from the Materials Project"}, "values": {"refractive_index_at_long_wavelengths": 2.34, "electronic_permittivity": 5.49, "refractive_index_at_589_nm": 2.48, "birefringence_at_long_wavelengths": 0.007, "birefringence_at_589_nm": 0.009, "abbe_number": 12, "onset_of_direct_absorption_at_1_per_μm_eV": 3.19, "onset_above_band_gap_eV": 0.28, "onset_of_direct_absorption_at_10_per_μm_eV": 3.46, "direct_absorption_at_589_nm_per_μm": 0, "efficiency_of_an_ideal_solar_cell_0.5_μm_thick_by_direct_absorption_percent": 2.9}, "ground_state": {"method": "r²SCAN+U", "program": "dft", "energy_above_hull_meV_per_atom": 12, "magnetic_order": "antiferromagnetic"}, "notes_on_the_results": {"notes": ["Every transition is moved up by 1.04 eV, which makes the least direct gap 2.91 eV, as in HSE06. That is also its band gap.", "The transition across r²SCAN+U's least direct gap is forbidden or nearly so: its Kane energy 2|p|²/m is under 0.01 eV. The first transition at that point whose mean Kane energy is 1 eV or more lies 0.31 eV higher.", "Some polarisation reaches 1 per μm at 3.17 eV, and at 3.28 eV all of them do, a spread of 0.11 eV. The first polarisation lies at 46° from a and the last at 44° from b, 88° apart.", "Up to 10 eV, the mean ε₂, smoothed, has peaks of 4.0 at 3.8 eV and 9.0 at 5.4 eV.", "Sunlight (AM1.5G) offers 2.4 mA/cm² above the band gap of 2.91 eV, of which a film 500 nm thick on a mirror, with no reflection at its front, absorbs 1.2. With only the radiative loss of a perfect absorber with that gap, a film's efficiency would be 2.9%."]}, "run_times": {"this_property": ["HSE06 single point (40 atoms, 16 k-points, spin-polarised): 1.8 min on 16 vCPUs (AMD EPYC).", "r²SCAN+U single point with independent-particle optics, 2 runs (40 atoms, 96 k-points, spin-polarised): 2.9 min (1 k-point for the optics, 134 empty bands) and 3.6 h (184 empty bands) on 16 vCPUs (AMD EPYC).", "Together these used 60 vCPU-hours."]}}